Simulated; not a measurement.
{"formula": "PdSe", "space_group": "P4_2/mbc", "property": "band gap", "method": {"name": "HSE06, without phonons or spin–orbit coupling, but for the values that name the coupling", "program": "dft", "known_error": "In our tests on nine compounds of Pd, Pt or Ir without moments, none an oxide, fluoride or chloride, HSE06 missed the measured gap by 0.3 eV on average, either way."}, "notes": ["HSE06's band edges were sought on its k-mesh, at points where the ground state's bands lie at or near their edges, and where its own levels pointed to a narrower gap. So a place that symmetry doesn't fix is usually taken from those bands, and is only rough.", "Coordinates of k are in the reciprocal axes of the conventional cell."], "structure": {"cell": {"a": 11.688, "c": 7.057}, "sites": [["Pd", "8g", 0.1128, 0.6128, 0.25], ["Pd", "8h", 0.0448, 0.1303, 0], ["Pd", "8h", 0.2314, 0.3578, 0], ["Se", "8g", 0.4036, 0.9036, 0.25], ["Se", "16i", 0.1103, 0.823, 0.2245]], "relaxed_in": "r²SCAN", "starting_structure": "a measured one from the Crystallography Open Database"}, "values": {"band_gap_eV": 0.92, "gap_type": "indirect", "valence_top_at": "Z", "conduction_bottom_at": "near k = (0.47, 0, 0.5)", "least_direct_gap_eV": 0.99, "least_direct_gap_at": "near k = (0.42, 0, 0.5)", "band_gap_with_spin_orbit_eV": 0.89}, "measured": ["Measured on PdSe (P42/m): band gap 0.2 eV (thermal gap).", "Measured on PdSe (B34, P42/m): band gap 0.2 eV (polycrystal, thermal gap, n-type)."], "ground_state": {"method": "r²SCAN", "program": "dft", "energy_above_hull_meV_per_atom": 0, "band_gap_eV": 0.35, "magnetic_order": "none"}, "notes_on_the_results": {"notes": ["At their nearest, the two edges' k-points lie 0.25 Å⁻¹ apart.", "The gap with spin–orbit coupling is HSE06's, less the 0.03 eV that the coupling takes from the gap in r²SCAN on this structure."]}, "run_times": {"this_property": ["HSE06 single point with band energies (48 atoms, 4 k-points, bands at 9 k-points): 79 s on 32 vCPUs (AMD EPYC).", "HSE06 single point (48 atoms, 4 k-points): 2.7 min on 32 vCPUs (AMD EPYC).", "r²SCAN+SOC single point with band energies (48 atoms, 16 k-points, with a search for the band edges over many further k-points): 3.4 min on 16 vCPUs (AMD EPYC).", "Together these used 3.0 vCPU-hours.", "Of these, the runs added for a study of the band edges with spin–orbit coupling (methods run: r²SCAN+SOC) used 54 vCPU-minutes.", "A calculation may also rest on runs that weren't added for it."]}}